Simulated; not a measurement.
{"material": "P6₃/mmc Cr₂AlC(0001) on P-6m2 WN(0001)", "family": "joints between two conductors", "design": {"substrate": "WN", "film": "Cr2AlC", "fit": 1}, "method": "One abrupt interface between two stoichiometric slabs in vacuum, at 0 K, with the film strained to the substrate. Indices are on the axes of each space group's standard setting. Each crystal was relaxed beforehand in r²SCAN+rVV10 in VASP. The learned potential PET-MAD ranked its faces and endings, and with D3 chose the arrangement, and but for magnetic metals and some other magnets set the film's thinning and inner displacements and each slab's far face, which DFT holds as they are. r²SCAN+rVV10 in our DFT code (PAW, 480 eV, dipole correction) relaxed up to 6 Å on each side of the interface, and the same atoms of each slab alone, for up to three pairs of endings. The values are those of the pair with the highest work of separation less the cost of its two cuts, which is the potential's less what the bare slabs gain in DFT.", "check_against_measurements": {"summary": "The works were compared with published values for 30 pairs. The 6 pairs of solid elements, whose values rest on estimated surface energies, were 0.27 J/m² off (root mean square), but the 24 of a metal on a carbide, nitride or boride, mostly measured as liquid drops and then raised by 28% (the median by which the solid metals' calculated surface energies exceed their liquids' measured surface tensions), were 1.3 J/m² too high on average, and their differences hardly beat predicting none (1.15 against 1.26 J/m²). The work functions of 41 faces, nearly all of elements, were 0.31 eV off, and 0.11 eV too low on average. Works between other compounds, and the distance, are unchecked. About a fifth of the library was added after this comparison: most of its magnets, ordered alloys and semimetals, every crystal of over 24 atoms, and those with Pr, Nd or a noble gas.", "properties": {"work of separation": {"bar": "missed, with an error in a change of 1.18 J/m², against a bar of 0.45 and 1.44 for predicting no change", "least_change_taken_as_resolved": "1.45 J/m²"}, "contact potential": {"bar": "missed, with an error in a change of 0.41 eV, against a bar of 0.30 and 0.82 for predicting no change", "least_change_taken_as_resolved": "0.45 eV"}}}, "warnings": ["Cr₂AlC is taken to have no magnetic order, and so has no spin here, whether or not r²SCAN would give it a moment.", "Nothing tests how far the two crystals would react in time, or whether this interface could be grown. Other faces, endings or oxygen contents can give very different values."], "substrate": {"formula": "WN", "space_group": "P-6m2", "lattice_lengths_A": [2.845, 2.845, 2.888], "face": "(0001)", "cells_in_the_ending": 1, "outer_planes_before_relaxing": "W, N at 1.4 Å, W at 2.9 Å", "on_the_relaxed_bare_face": "each element's outermost atom lies at a depth of 0.0 Å for W and 1.4 Å for N", "bare_work_function_eV": 5.29}, "film": {"formula": "Cr2AlC", "space_group": "P6_3/mmc", "lattice_lengths_A": [2.824, 2.824, 12.603], "face": "(0001)", "cells_in_the_ending": 1, "outer_planes_before_relaxing": "Cr, C at 1.1 Å, Cr at 2.1 Å", "on_the_relaxed_bare_face": "each element's outermost atom lies at a depth of 0.0 Å for Cr, 1.0 Å for C and 4.2 Å for Al", "note": "The lattice lengths are the unstrained crystal's, and the bare levels the strained film's.", "bare_work_function_eV": 4.7}, "fit": "1 cell of Cr₂AlC(0001) on 1 of WN(0001), with [2-1-10] along [11-20], in 7.0 Å² and 16 atoms; the film is strained by +0.7% and +0.7% in the plane and −0.7% along its normal", "values": {"work_of_separation_J_per_m2": 7.72, "shortest_distance_across_A": 2.66, "contact_potential_eV": -0.6}, "standard_errors": {}, "definitions": {"work_of_separation_J_per_m2": "The energy to part the interface into two relaxed slabs, with the film still strained.", "shortest_distance_across_A": "The shortest distance between an atom of the substrate and one of the film.", "contact_potential_eV": "The film's work function less the substrate's, on the bare faces that join."}, "search": ["the learned potential PET-MAD, with D3's dispersion, relaxed 64 placings of 4 pairs of endings, and has a work of separation of 7.34 J/m² for this one", "WN ends, before relaxing and in one cell of its face, in W, N at 1.4 Å, W at 2.9 Å", "Cr₂AlC ends, before relaxing and in one cell of its face, in Cr, C at 1.1 Å, Cr at 2.1 Å"], "other_endings": [], "bonding": "shortest distance across 2.66 Å (Cr–W, the film's atom first); contacts within 1.17 times their covalent radii and 0.7 Å of both atoms' shortest: Cr–W 42.8 per nm² at 2.66 Å", "structure": {"cell_A": [[2.845, 0.0, 0.0], [-1.422, 2.464, 0.0], [0.0, 0.0, 35.84]], "symbols": "N W N W N W N W Al Cr C Cr Al Cr C Cr", "substrate_atoms": 8, "positions_from_the_learned_potential_A": [[0.01, 1.65, 6.66], [0.01, 0.0, 7.79], [0.0, 1.64, 9.33], [0.0, 0.0, 10.7], [-0.0, 1.64, 12.12], [1.41, 2.46, 13.57], [-0.01, 1.63, 14.95], [1.42, 2.45, 16.44], [1.41, 2.45, 29.18], [-0.0, 1.63, 27.01], [1.42, 0.8, 25.96], [1.42, 2.45, 24.89], [-0.0, 1.63, 22.8], [1.42, 2.45, 20.69], [1.42, 0.81, 19.64], [-0.0, 1.63, 18.53]], "relaxed_positions_A": [[0.01, 1.65, 6.66], [0.01, 0.0, 7.79], [0.0, 1.64, 9.33], [0.0, 0.0, 10.7], [-0.0, 1.65, 12.14], [1.42, 2.46, 13.57], [0.0, 1.64, 14.97], [1.42, 2.46, 16.44], [1.42, 2.46, 29.15], [-0.0, 1.63, 26.98], [1.42, 0.81, 25.93], [1.42, 2.46, 24.86], [-0.0, 1.64, 22.78], [1.43, 2.46, 20.68], [1.42, 0.82, 19.64], [0.0, 1.64, 18.53]], "largest_force_eV_per_A": 0.035}, "run_times": ["structure search with the learned potential PET-MAD and D3 (16 atoms): 122 s on 16 vCPUs (AMD EPYC).", "r²SCAN+rVV10 relaxation of a slab in our DFT code, 3 runs (8 to 16 atoms): 12 to 25 s each on 16 vCPUs (AMD EPYC).", "r²SCAN+rVV10 single point of a slab in our DFT code, 3 runs (8 to 16 atoms): 6 to 25 s each on 16 vCPUs (AMD EPYC)."]}